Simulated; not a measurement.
{"formula": "BaGeSi3O9", "space_group": "P-6c2", "property": "point defect", "of": {"defect": "Pr on Ba's site"}, "method": {"name": "HSE06 supercell at one k-point, with the atoms held where r²SCAN left them after a search in PBEsol, and corrected for its size, with the 4f electrons of Pr held in the core, as many as Pr³⁺ has", "program": "VASP 6.6.1, with our DFT code for the band gap and the permittivities, and pydefect 0.10.1 for the correction", "known_error": "This sort of defect wasn't checked systematically, but donors' levels deeper than 0.1 eV were 0.3 eV from measured ones on average, and anion vacancies' 0.5 eV; any level at which the 4f shell of Pr gains or loses an electron is missing, and so is any charge that needs one."}, "notes": ["Charges from +1 to −1 were calculated, in a supercell of 84 atoms whose images lie 9.6 Å apart. There, at one mean-value k-point, away from Γ, VASP relaxed twelve defect structures with PBEsol, and then, with r²SCAN, the best at each charge that the defect held. A relaxation stops, often at its first step in the second functional, once it is predicted to gain under 4 meV more in the first or 8 meV in the second, and that gain is counted. One that runs out of steps may have up to 50 meV left. The size correction (after Kumagai and Oba) uses a static permittivity of 7.6 to 8.5 by axis.", "Only the nearest neighbours are listed, so longer bonds may be left out.", "The remaining notes are on the crystal's structure and ground state.", "The gap in r²SCAN is typically 20 to 30% too narrow, by our tests."], "caution": "Some of these results are doubtful; see the notes after them.", "values": {"host_band_gap_eV": 6.0, "stable_charges": [1, 0, -1], "transition_levels": [{"charges": "+1/0", "above_valence_band_eV": 4.74, "below_conduction_band_eV": 1.26}, {"charges": "0/-1", "above_valence_band_eV": 4.86, "below_conduction_band_eV": 1.14}]}, "structure": {"cell": {"a": 6.599, "c": 9.572}, "sites": [["Ba", "2a", 0, 0, 0], ["Ge", "2c", "1/3", "2/3", 0], ["Si", "6k", 0.4529, 0.039, 0.25], ["O", "6k", 0.4075, 0.2635, 0.25], ["O", "12l", 0.1013, 0.4281, 0.1097]], "relaxed_in": "r²SCAN", "starting_structure": "a calculated one from the Materials Cloud three-dimensional crystals database, as copied in the data set Massive Atomic Diversity"}, "ground_state": {"method": "r²SCAN", "program": "our DFT code", "energy_above_hull_meV_per_atom": 0, "magnetic_order": "none"}, "notes_on_the_results": {"notes": ["VASP then ran HSE06 on three of the defect's structures and on the perfect cell, with the atoms held. Those are the states that were stable in r²SCAN or might become so, and the hybrid hasn't tested any other charge. The valence-band top is the perfect cell's highest level, moved by r²SCAN's step from its k-point to the true top, and the gap of 6.0 eV is HSE06's by our DFT code.", "As the Fermi level rises through the gap, the defect's charge goes from +1 to 0, then −1. (+1/0) lies 4.74 eV above the valence-band top and 1.26 eV below the conduction-band bottom. (0/−1) lies 4.86 eV above the valence-band top and 1.14 eV below the conduction-band bottom.", "Counting from the valence-band top, the study from r²SCAN's energies, in the same gap, has (+1/0) at 4.75 eV; (0/−1) at 5.06 eV.", "At a charge of +1, it has 12 O at 2.54 to 3.47 Å, where Ba had 12 O at 2.76 to 3.36 Å. At a charge of 0, with one unpaired electron and 81% of the atoms' spin on one Pr, it has 12 O at 2.60 to 3.50 Å, where Ba had 12 O at 2.76 to 3.36 Å. At a charge of −1, it has 10 O at 2.18 to 3.48 Å, where Ba had 12 O at 2.76 to 3.36 Å (of which 2 O are now 4.01 to 4.15 Å away), and 3 O atoms have moved 0.8 to 1.1 Å off their sites.", "The 4f electrons of Pr are held in the core, so any band edge, level or trapping that they would bring is left out. At a charge of −1 the extra electrons spread widely from each of the search's usual starting structures that settled in PBEsol, whose conduction band lies too low. So four distorted starting structures were relaxed again at a k-point where that band lies 0.82 eV higher. The lowest structure that kept those electrons localised was relaxed in r²SCAN at the usual k-point, and kept them there too.", "The charge 0 is stable by only 0.06 eV, which is within this method's error, so it may not be stable at all. HSE06 often makes so wide a gap too narrow, by a few tenths of an eV or, in the widest, by over 2 eV, so levels may lie further from one edge or both than is given, and one just inside the true gap may be missed."]}, "run_times": {"this_property": ["Our DFT code, r²SCAN single point (28 atoms, 48 k-points): 13 s on 4 vCPUs (AMD EPYC).", "Our DFT code, HSE06 single point with band energies (28 atoms, 18 k-points, bands at 1 k-point): 77 s on 16 vCPUs (AMD EPYC).", "Our DFT code, r²SCAN single point with band energies (28 atoms, 75 k-points, bands at 4 k-points): 19 s on 4 vCPUs (AMD EPYC).", "Our DFT code, r²SCAN DFPT Γ-point phonons, permittivity and Born charges with their ground state (28 atoms, 48 k-points, further k-points of its own for the field's response): 85 s on 16 vCPUs (AMD EPYC).", "pydefect, finite-size charge corrections, 14 runs: 2 to 3 s each on 4 vCPUs, summing to 33 s.", "Its runs, timed or not, include those on the perfect crystal, and the semilocal search for the defect's structures."]}}